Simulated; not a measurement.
{"series": "Core levels after a step on bare W(110): MoCl₅ loses one Cl after another, the first as it arrives from the gas", "what_changes": "the number of ligands already lost", "about": "These values are gathered from the members' own records, and the series may have further members that aren't given here. A pair of members is compared in the methods that have both. The methods disagree on it if two put it in opposite orders, each by more than any stated margin, and it's otherwise too close to tell if one is within that margin. Signs are counted likewise. A percentage is null where the mean size is within the margin. Agreement between methods doesn't show that they're right.", "quantities": [{"quantity": "Mo 3d5/2 binding energy from the Fermi level, in eV", "methods_and_checks": ["Plane-wave PAW DFT in VASP 6.6.1, as the difference of total energies with and without a core hole, corrected on a surface for the hole's periodic images. Each functional takes the same structure, which r²SCAN+rVV10 in our DFT code relaxed, mostly from a learned potential's proposal. Each element's binding energies are tied to one measured line, so the functionals' agreement on their size shows little, and it's their changes between members that test them. The runs have a frozen core, and on our test molecules r²SCAN's 2p shifts of Al, Si, P and S were on average 6 to 7% larger than all-electron PySCF's, by up to 0.6 eV, and some metals' were off by as large a share or more. A small shift whose initial- and final-state parts nearly cancel can be off by a larger one. A member with unlike atoms of an element gives the sort that its note names. Unless the quantity names an element, that atom can be of another element from one member to the next, as the one that binds comes first. Outside metals each face has its own zero, its vacuum level, so a change of binding energy between faces includes that of their potentials, and spectra wouldn't show it as it stands. Members can differ in their site and coverage, and their own records have the known errors."], "members": [{"member": "0", "note": "3d5/2 of Mo in Cl4Mo, bonded to 4 Cl, and to 2 W of the surface; its sort is unchecked against measurements", "r²SCAN": 227.78, "RPBE": 227.78, "PBEsol": 227.79}, {"member": "1", "note": "3d5/2 of Mo in Cl3Mo, bonded to 3 Cl, and to 4 W of the surface; its sort is unchecked against measurements", "r²SCAN": 227.62, "RPBE": 227.57, "PBEsol": 227.58}, {"member": "2", "note": "3d5/2 of Mo in ClMo, bonded to Cl, and to 4 W of the surface; its own record has a doubt; its sort is unchecked against measurements", "r²SCAN": 227.21, "RPBE": 227.18, "PBEsol": 227.2}], "agreement": {"margin": 0.1, "all methods": {"on_each_member's_sign": {"agree": 3, "disagree": 0}, "on_each_pair's_order": {"agree": 3, "disagree": 0}}, "RPBE against r²SCAN": {"on_each_member's_sign": {"agree": 3, "disagree": 0}, "on_each_pair's_order": {"agree": 3, "disagree": 0}, "mean_difference": -0.0267, "mean_absolute_difference_as_percent_of_the_mean_size": 0.0, "mean_absolute_difference_in_changes_between_members_as_percent_of_their_mean_size": 8.8}, "PBEsol against r²SCAN": {"on_each_member's_sign": {"agree": 3, "disagree": 0}, "on_each_pair's_order": {"agree": 3, "disagree": 0}, "mean_difference": -0.0133, "mean_absolute_difference_as_percent_of_the_mean_size": 0.0, "mean_absolute_difference_in_changes_between_members_as_percent_of_their_mean_size": 8.8}}}, {"quantity": "Cl 2p3/2 binding energy from the Fermi level, in eV", "methods_and_checks": ["Plane-wave PAW DFT in VASP 6.6.1, as the difference of total energies with and without a core hole, corrected on a surface for the hole's periodic images. Each functional takes the same structure, which r²SCAN+rVV10 in our DFT code relaxed, mostly from a learned potential's proposal. Each element's binding energies are tied to one measured line, so the functionals' agreement on their size shows little, and it's their changes between members that test them. The runs have a frozen core, and on our test molecules r²SCAN's 2p shifts of Al, Si, P and S were on average 6 to 7% larger than all-electron PySCF's, by up to 0.6 eV, and some metals' were off by as large a share or more. A small shift whose initial- and final-state parts nearly cancel can be off by a larger one. A member with unlike atoms of an element gives the sort that its note names. Unless the quantity names an element, that atom can be of another element from one member to the next, as the one that binds comes first. Outside metals each face has its own zero, its vacuum level, so a change of binding energy between faces includes that of their potentials, and spectra wouldn't show it as it stands. Members can differ in their site and coverage, and their own records have the known errors."], "members": [{"member": "0", "note": "2p3/2 of Cl, bonded to 3 W of the surface; its sort is unchecked against measurements", "r²SCAN": 199.51, "RPBE": 199.56, "PBEsol": 199.59}, {"member": "1", "note": "2p3/2 of Cl, bonded to 3 W of the surface; its sort is unchecked against measurements", "r²SCAN": 199.47, "RPBE": 199.52, "PBEsol": 199.55}, {"member": "2", "note": "2p3/2 of Cl, bonded to 3 W of the surface; its own record has a doubt; its sort is unchecked against measurements", "r²SCAN": 199.46, "RPBE": 199.49, "PBEsol": 199.53}], "agreement": {"margin": 0.1, "all methods": {"on_each_member's_sign": {"agree": 3, "disagree": 0}, "on_each_pair's_order": {"agree": 0, "disagree": 0, "too_close_to_tell": 3}}, "RPBE against r²SCAN": {"on_each_member's_sign": {"agree": 3, "disagree": 0}, "on_each_pair's_order": {"agree": 0, "disagree": 0, "too_close_to_tell": 3}, "mean_difference": 0.0433, "mean_absolute_difference_as_percent_of_the_mean_size": 0.0, "mean_absolute_difference_in_changes_between_members_as_percent_of_their_mean_size": null}, "PBEsol against r²SCAN": {"on_each_member's_sign": {"agree": 3, "disagree": 0}, "on_each_pair's_order": {"agree": 0, "disagree": 0, "too_close_to_tell": 3}, "mean_difference": 0.0767, "mean_absolute_difference_as_percent_of_the_mean_size": 0.0, "mean_absolute_difference_in_changes_between_members_as_percent_of_their_mean_size": null}}}, {"quantity": "shift from the substrate's own line, of a surface atom that the species has changed, in eV", "methods_and_checks": ["Plane-wave PAW DFT in VASP 6.6.1, as the difference of total energies with and without a core hole, corrected on a surface for the hole's periodic images. Each functional takes the same structure, which r²SCAN+rVV10 in our DFT code relaxed, mostly from a learned potential's proposal. Each element's binding energies are tied to one measured line, so the functionals' agreement on their size shows little, and it's their changes between members that test them. The runs have a frozen core, and on our test molecules r²SCAN's 2p shifts of Al, Si, P and S were on average 6 to 7% larger than all-electron PySCF's, by up to 0.6 eV, and some metals' were off by as large a share or more. A small shift whose initial- and final-state parts nearly cancel can be off by a larger one. A member with unlike atoms of an element gives the sort that its note names. Unless the quantity names an element, that atom can be of another element from one member to the next, as the one that binds comes first. Outside metals each face has its own zero, its vacuum level, so a change of binding energy between faces includes that of their potentials, and spectra wouldn't show it as it stands. Members can differ in their site and coverage, and their own records have the known errors."], "members": [{"member": "0", "note": "4f7/2 of surface W bonded to 10 W, and to Cl of the species; its sort is unchecked against measurements", "r²SCAN": -0.19, "RPBE": -0.19, "PBEsol": -0.17}, {"member": "1", "note": "4f7/2 of surface W bonded to 10 W, and to Cl of the species; its sort is unchecked against measurements", "r²SCAN": -0.21, "RPBE": -0.2, "PBEsol": -0.18}, {"member": "2", "note": "4f7/2 of surface W bonded to 10 W, and to Mo and Cl of the species; its own record has a doubt; its sort is unchecked against measurements", "r²SCAN": -0.12, "RPBE": -0.11, "PBEsol": -0.1}], "agreement": {"margin": 0.1, "all methods": {"on_each_member's_sign": {"agree": 2, "disagree": 0, "too_close_to_tell": 1}, "on_each_pair's_order": {"agree": 0, "disagree": 0, "too_close_to_tell": 3}}, "RPBE against r²SCAN": {"on_each_member's_sign": {"agree": 3, "disagree": 0}, "on_each_pair's_order": {"agree": 0, "disagree": 0, "too_close_to_tell": 3}, "mean_difference": 0.00667, "mean_absolute_difference_as_percent_of_the_mean_size": 3.8, "mean_absolute_difference_in_changes_between_members_as_percent_of_their_mean_size": null}, "PBEsol against r²SCAN": {"on_each_member's_sign": {"agree": 2, "disagree": 0, "too_close_to_tell": 1}, "on_each_pair's_order": {"agree": 0, "disagree": 0, "too_close_to_tell": 3}, "mean_difference": 0.0233, "mean_absolute_difference_as_percent_of_the_mean_size": 13.5, "mean_absolute_difference_in_changes_between_members_as_percent_of_their_mean_size": null}}}]}